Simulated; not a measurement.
{"formula": "In2Se3", "space_group": "Cc", "property": "dielectric response", "method": {"name": "r²SCAN perturbation theory for the field, and r²SCAN+rVV10 finite displacements for the vibrations, at 0 K", "program": "dft", "known_error": "In our tests against measurements, in r²SCAN, electronic permittivities of main-group and closed-shell compounds were typically 4% too high (65 crystals), and static ones under 20 were 4% off (85, mostly measured at room temperature)."}, "notes": ["In our tests on crystals that have gaps under 1.5 eV and no Pb or Bi, the electronic permittivity was up to 40% off.", "The indices and the reflectance, at normal incidence, hold well below the gap and above the vibrations, and the polarisability is by Clausius and Mossotti's relation. A single permittivity is a mean over directions, and the single index and the reflectance follow from the mean electronic permittivity. The principal indices are listed lowest first, and the birefringence is their spread.", "Tensors have x along a and y in the plane of a and b, and a Born tensor is that of the atom at its site's listed position, with a row for each direction of the field. An element's sites are numbered in the structure's order.", "The listed frequencies are harmonic, at Γ and transverse, with each degenerate set given once. Stability away from Γ wasn't calculated.", "The static permittivity is for a cell that keeps its shape, so it leaves out any part from a piezoelectric strain."], "caution": "Some of these results are doubtful; see the notes after them.", "values": {"static_permittivity": 11.3, "electronic_permittivity": 7.01, "ionic_permittivity": 4.29, "refractive_index": 2.65, "principal_refractive_indices": [2.625, 2.626, 2.692], "birefringence": 0.067, "reflectance_below_the_gap": 0.204, "electronic_polarisability_Å3_per_formula_unit": 23.2, "static_permittivity_tensor": [[10.1, 0, -1.2], [0, 10.6, 0], [-1.2, 0, 13.2]], "electronic_permittivity_tensor": [[6.93, 0, -0.1], [0, 6.89, 0], [-0.1, 0, 7.21]], "born_charges_e": [{"site": "In1", "mean": 2.82, "tensor": [[2.88, 0.54, -0.17], [-0.68, 2.74, -0.03], [-0.28, -0.05, 2.84]]}, {"site": "In2", "mean": 2.79, "tensor": [[2.77, 0.58, 0.05], [-0.54, 2.74, -0.38], [0.15, 0.44, 2.85]]}, {"site": "Se1", "mean": -1.7, "tensor": [[-2.19, -0.42, -0.08], [-0.45, -1.65, 0.07], [-0.11, -0.07, -1.27]]}, {"site": "Se2", "mean": -1.92, "tensor": [[-2.31, -0.64, -0.23], [-0.52, -1.35, 0.49], [-0.26, 0.53, -2.09]]}, {"site": "Se3", "mean": -1.99, "tensor": [[-1.15, -0.19, 0.43], [-0.06, -2.48, 0.1], [0.5, -0.09, -2.33]]}], "infrared_active_frequencies_cm-1": [37, 42, 49, 58, 61, 68, 77, 79, 86, 88, 99, 140, 168, 171, 174, 181, 187, 188, 191, 192, 195, 197, 199, 229, 229, 235, 235], "permittivity_that_each_adds": [0.0, 0.31, 0.24, 0.73, 0.19, 0.01, 0.12, 0.14, 0.02, 0.01, 0.03, 0.04, 0.08, 0.01, 0.12, 0.62, 0.51, 0.08, 0.23, 0.05, 0.23, 0.07, 0.01, 0.09, 0.27, 0.07, 0.0], "other_optical_frequencies_cm-1": [], "highest_polar_longitudinal_frequency_cm-1": 249}, "measured": ["Measured on In2Se3 (phase not stated): electronic permittivity 9.53.", "Measured on In2Se3 (3-layer polytype, R3m): highest zone-centre phonon 247.5 cm⁻¹ (powder, Raman).", "Measured on In2Se3 (3-layer polytype, R3m): highest zone-centre phonon 250 cm⁻¹ (295 K, micro-Raman).", "Measured on In2Se3 (phase not stated): static permittivity 16.68."], "structure": {"cell": {"a": 7.093, "b": 12.275, "c": 7.077, "beta": 109.23}, "sites": [["In", "4a", 0, 0.0847, 0], ["In", "4a", 0.0281, 0.2558, 0.5036], ["Se", "4a", 0.1249, 0.4243, 0.3517], ["Se", "4a", 0.138, 0.2669, 0.8956], ["Se", "4a", 0.1781, 0.0801, 0.3912]], "relaxed_in": "r²SCAN+rVV10", "starting_structure": "a calculated one from the Alexandria database"}, "ground_state": {"method": "r²SCAN+rVV10", "program": "dft", "energy_above_hull_meV_per_atom": 9, "magnetic_order": "none"}, "notes_on_the_results": {"notes": ["The least direct gap is only 1.01 eV in r²SCAN+rVV10, whose gaps are usually too narrow, so the electronic permittivity and the figures that grow with it may be too large. In our tests r²SCAN's ε∞ was 7% above measurement in GaAs, but 29% in Cu₂O, whose band edge has d states.", "Of the 4.29 that the ions add to the mean permittivity, 0.73 comes from the vibration at 58 cm⁻¹ (kinetic energy 69% Se and 31% In), 0.62 from that at 181 cm⁻¹ (64% Se and 36% In) and 0.51 from that at 187 cm⁻¹ (65% Se and 35% In). The lowest vibration that adds 0.1 or more is at 42 cm⁻¹ (55% Se and 45% In), and adds 0.31. The polar vibrations' mean frequency, weighted by what each adds and taken over inverse squares, is 80 cm⁻¹.", "The lowest optical vibration's kinetic energy is 56% In and 44% Se, and the highest one's 54% Se and 46% In.", "The remaining notes are on the crystal's structure and ground state.", "The crystal lies 9 meV per atom above another structure of this formula, one built by analogy with a form of In₂S₃, in space group I4_1/amd.", "At its size, the gap in r²SCAN+rVV10 is typically 20 to 40% too narrow, by our tests, and can be under half the real one."]}, "run_times": {"this_property": ["r²SCAN+rVV10 finite-difference Γ-point phonons with their ground state (10 atoms, 100 k-points): 3.3 min on 16 vCPUs (Intel Xeon).", "r²SCAN DFPT permittivity and Born charges with their ground state (10 atoms, 100 k-points, further k-points of its own for the field's response): 90 s on 16 vCPUs (AMD EPYC).", "Together these used 77 vCPU-minutes."]}}